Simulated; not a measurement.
{"formula": "MnCr2Se3S", "space_group": "Cm", "property": "band gap", "method": {"name": "HSE06, without phonons or spin–orbit coupling", "program": "dft", "known_error": "In our tests on 44 magnetic insulators of 3d metals, HSE06 missed the measured gap, mostly an edge of absorption, by 0.7 eV on average, and was usually too wide."}, "notes": ["Whether the gap is direct is judged in the zone of the magnetic cell, which is twice as large as the crystal's primitive cell and folds its bands.", "HSE06 can open a false gap in a magnetic chalcogenide, pnictide or intermetallic compound of V, Cr, Fe, Co or Ni that is really a metal, or make a real gap far too wide: in one of our tests three times the measured one.", "The remaining notes are on the crystal's structure and ground state.", "r²SCAN can choose the wrong magnetic order, or give one to a crystal that really has none."], "structure": {"cell": {"a": 13.469, "b": 3.651, "c": 6.307, "beta": 116.4}, "sites": [["Mn", "2a", 0, 0, 0], ["Cr", "2a", 0.2494, 0, 0.2541], ["Cr", "2a", 0.735, 0, 0.7711], ["Se", "2a", 0.3581, 0, 0.7086], ["Se", "2a", 0.6286, 0, 0.3158], ["Se", "2a", 0.865, 0, 0.2079], ["S", "2a", 0.1357, 0, 0.8337]], "relaxed_in": "r²SCAN", "starting_structure": "a calculated one from the Materials Project"}, "values": {"band_gap_eV": 1.36, "gap_type": "indirect", "least_direct_gap_eV": 1.6}, "ground_state": {"method": "r²SCAN", "program": "dft", "energy_above_hull_meV_per_atom": 30, "band_gap_eV": 0.85, "magnetic_order": "antiferromagnetic"}, "run_times": {"this_property": ["HSE06 single point with band energies (14 atoms, 30 k-points, bands at 8 k-points, spin-polarised): 95 s on 16 vCPUs (AMD EPYC)."]}}